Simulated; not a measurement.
{"formula": "K3NaCe3S8", "space_group": "R-3m", "property": "band gap", "method": {"name": "HSE06, without phonons or spin–orbit coupling, but for the values that name the coupling", "program": "dft", "known_error": "In our three tests on gaps that end in an empty f level, HSE06 without spin–orbit coupling lay 0 to 1.1 eV above the measured optical gap."}, "notes": ["The change that spin–orbit coupling makes to the gap is from HSE06 made self-consistent with it.", "Coordinates of k are in the reciprocal axes of the conventional cell.", "The remaining notes are on the crystal's structure and ground state.", "r²SCAN leaves the 4f electron of trivalent Ce at the Fermi level, which can make an insulator a metal. A partly filled 4f shell has several states in r²SCAN, and a calculation can end in one that is up to 0.1 eV per atom above the lowest."], "caution": "The crystal's structure or ground state is in some doubt; see the notes after the results.", "structure": {"cell": {"a": 8.178, "c": 21.582}, "sites": [["K", "9d", 0.5, 0, 0.5], ["Na", "3a", 0, 0, 0], ["Ce", "9e", 0.5, 0, 0], ["S", "6c", 0, 0, 0.2637], ["S", "18h", 0.1566, 0.8434, 0.6002]], "relaxed_in": "r²SCAN+rVV10", "starting_structure": "a calculated one from the Alexandria database"}, "values": {"band_gap_eV": 1.95, "gap_type": "indirect", "valence_top_at": "zone-boundary point k = (0, 0.5, 1)", "conduction_bottom_at": "zone-boundary point k = (0, 0, 1.5)", "least_direct_gap_eV": 2.01, "least_direct_gap_at": "zone-boundary point k = (0, 0.5, 1)", "band_gap_with_spin_orbit_eV": 1.84, "least_direct_gap_with_spin_orbit_eV": 1.89}, "ground_state": {"method": "r²SCAN+rVV10", "program": "dft", "energy_above_hull_meV_per_atom": 76, "band_gap_eV": 1.08, "magnetic_order": "none"}, "notes_on_the_results": {"notes": ["The remaining notes are on the crystal's structure and ground state.", "Its Ce comes out tetravalent, with no moment, which is doubtful in a compound without N, O, F or Cl: in our tests Ce was trivalent in all 30 such compounds that had a gap and a measured structure, though most of their formulas ask for that. So the real crystal, if it exists, may have moments on Ce, and then a narrower gap or none, whatever the method's usual error."]}, "run_times": {"this_property": ["HSE06 single point with band energies, 2 runs (15 atoms, bands at 2 k-points): 65 s (16 k-points) and 1.7 min (50 k-points) on 16 vCPUs (Intel Xeon).", "r²SCAN+SOC single point with band energies (15 atoms, 16 k-points, with a search for the band edges over many further k-points): 13 s on 16 vCPUs (Intel Xeon).", "HSE06+SOC single point with band energies (15 atoms, 16 k-points, bands at 1 k-point): 3.0 min on 32 vCPUs (Intel Xeon).", "r²SCAN single point, 2 runs (15 atoms): 13 s (3×3×3 k-mesh) and 15 s (98 k-points) on 4 vCPUs (Intel Xeon).", "r²SCAN single point with band energies (15 atoms, 3×3×3 k-mesh, bands at 36 k-points): 8 s on 16 vCPUs (Intel Xeon).", "r²SCAN single point with band energies (15 atoms, 3×3×3 k-mesh, bands at 27 k-points): 24 s on 4 vCPUs (Intel Xeon).", "Together these used 2.5 vCPU-hours."]}}